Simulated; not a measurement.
{"formula": "K4Cu4OCl10", "space_group": "C2/c", "property": "magnetic ordering temperature, exchange couplings and magnons", "method": {"name": "r²SCAN+U (U = 3 eV on Cu) fit to collinear orders' energies, with a classical Monte Carlo", "program": "The DFT code and UppASD 6.0.2", "known_error": "Our tests had too few crystals with such spins to give its error."}, "notes": ["These values belong to the calculated collinear order, which may well not be the real one, and another order would have others.", "The couplings are from the energies of collinear orders, with the relaxed crystal held. 21 runs were made, in cells of up to 76 atoms. The k-meshes have 6 to 12 points.", "Without a U, this fit gave KCuF₃ five times its measured temperature, so with spins on Cu its temperatures may be far too high.", "The model leaves out anisotropy, which can hold a collinear order against a small gain.", "The Curie–Weiss temperature is much rougher than an ordering temperature, and can have the wrong sign where couplings compete.", "A coupling's neighbours are the number of such pairs that an atom of its first site has, on average.", "With the same couplings, quantum spins S would have mean-field and Curie–Weiss temperatures (S + 1)/S times as large as these classical ones.", "With a U the couplings and magnons may still be too strong. Classical spins order too low, which can hide that in the temperature.", "An element's sites are numbered as they come in the structure.", "The remaining notes are on the crystal's structure and ground state.", "In our tests on five chlorides and bromides, the gap in r²SCAN with a U was up to 1.5 eV too narrow.", "r²SCAN+U can choose the wrong magnetic order, or give one to a crystal that really has none."], "values": {"neel_temperature_K": null, "mean_field_temperature_K": null, "curie_weiss_temperature_K": -53, "model_keeps_the_order": false, "magnon_bandwidth_meV": null, "mean_spins_with_what_they_induce_μB": {"Cu1": 1.0, "Cu2": 1.0}, "chief_couplings": [{"pair": "Cu1–Cu2", "distance_Å": 3.12, "neighbours": 1, "spins": "parallel", "J_meV": -2.09}, {"pair": "Cu1–Cu2", "distance_Å": 3.18, "neighbours": 1, "spins": "opposed", "J_meV": -5.95}, {"pair": "Cu1–Cu2", "distance_Å": 7.3, "neighbours": 1, "spins": "opposed", "J_meV": -0.67}, {"pair": "Cu1–Cu1", "distance_Å": 3.13, "neighbours": 1, "spins": "opposed", "J_meV": -4.91}, {"pair": "Cu1–Cu1", "distance_Å": 6.61, "neighbours": 1, "spins": "opposed", "J_meV": 1.21}, {"pair": "Cu1–Cu1", "distance_Å": 6.73, "neighbours": 1, "spins": "opposed", "J_meV": 0.61}, {"pair": "Cu2–Cu2", "distance_Å": 3.17, "neighbours": 1, "spins": "opposed", "J_meV": -4.76}, {"pair": "Cu2–Cu2", "distance_Å": 5.56, "neighbours": 1, "spins": "opposed", "J_meV": -1.48}, {"pair": "Cu2–Cu2", "distance_Å": 5.74, "neighbours": 1, "spins": "opposed", "J_meV": -0.77}]}, "structure": {"cell": {"a": 14.686, "b": 14.936, "c": 8.907, "beta": 104.22}, "sites": [["K", "8f", 0.1276, 0.0756, 0.1303], ["K", "8f", 0.1577, 0.3731, 0.3774], ["Cu", "8f", 0.062, 0.2082, 0.6303], ["Cu", "8f", 0.0941, 0.3572, 0.8835], ["O", "4e", 0, 0.7171, 0.25], ["Cl", "4e", 0, 0.5215, 0.25], ["Cl", "4e", 0, 0.9148, 0.25], ["Cl", "8f", 0.0503, 0.276, 0.0841], ["Cl", "8f", 0.1223, 0.1171, 0.4784], ["Cl", "8f", 0.1966, 0.2948, 0.728], ["Cl", "8f", 0.2063, 0.4391, 0.0425]], "relaxed_in": "r²SCAN+U (U = 3 eV on Cu)", "starting_structure": "a measured one from the Crystallography Open Database"}, "ground_state": {"method": "r²SCAN+U", "program": "dft", "energy_above_hull_meV_per_atom": 0, "magnetic_order": "antiferromagnetic"}, "notes_on_the_results": {"notes": ["They are fitted to E = −Σ J e·e over pairs of unit vectors, so a positive J favours parallel spins. There are 15 couplings, out to 7.3 Å, which take in those of longer bonds. Of the couplings, 6 are too small to tell from none, and taken as none. The fit misses the energies by 0.10 meV per spin, where those energies span 12 meV per spin.", "All of one atom's couplings add up to: Cu1 +7.63, Cu2 +11.5 meV. In such a sum each counts as positive where it favours this order. In the model, parallel spins lie 12 meV per spin above this order, with the structure held.", "Cooled in UppASD, the model ends in a spiral or canted state, 0.32 meV per spin below this order. That gain is 6.3% of the cooled state's energy. In that state the Cu1–Cu1 pairs at 6.61 Å that are opposed in this order have a mean cosine of +0.81, and the Cu1–Cu2 pairs at 7.30 Å that are opposed in this order have a mean cosine of −0.45.", "In a classical Monte Carlo (UppASD) the cooled state orders at 9.7 K, against 40 K in mean field. Since that state isn't the collinear order that was calculated, neither of its temperatures is given as a value."]}, "run_times": {"this_property": ["r²SCAN+U single point, 21 runs (spin-polarised): from 14 s (38 atoms, 12 k-points) to 2.6 min (76 atoms, 9 k-points) on 16 vCPUs, summing to 17 min.", "UppASD, classical Heisenberg Monte Carlo temperature scan with the model's ground state (8 spins and 24 couplings per cell, supercells of some thousands of spins): 59 s on 16 vCPUs (AMD EPYC).", "Together these used 4.8 vCPU-hours."]}}